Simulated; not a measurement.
{"formula": "CaMg(CO3)2", "space_group": "R-3", "property": "surface energy and band edges", "of": {"face": "(1 0 -1 4)", "termination": "O, with O at 0.24 Å and CaMgC2O2 at 0.89 Å beneath it as cut"}, "method": {"name": "r²SCAN on a slab, with HSE06 for the band edges that are marked so", "program": "dft", "known_error": "In our tests on ten faces, ionisation energies were on average 0.4 eV off in HSE06 and 0.8 in r²SCAN, and up to 1.1 and 1.7 too low (MgO), and seven faces' affinities 0.3 and 0.4 eV off on average, and up to 0.9 and 1.2; the surface energy is untested."}, "notes": ["The band edges are the crystal's own, and leave out the face's states in the gap.", "The cut breaks 5.4 Ca–O (2.38 Å) and 5.4 Mg–O (2.08 Å) bonds per nm², for the two new faces together.", "The slab is bare and stoichiometric. A learned potential (PET-OMat) chose its cut and starting positions, from which r²SCAN relaxed it, with its middle held. A reconstruction may have been missed.", "The remaining notes are on the crystal's structure and ground state.", "The gap in r²SCAN is typically 20 to 30% too narrow, by our tests."], "values": {"surface_energy_J_per_m2": 0.56, "ionisation_energy_eV": 6.99, "electron_affinity_eV": 1.12, "ionisation_energy_hse06_eV": 7.92, "electron_affinity_hse06_eV": 0.71, "gap_at_face_eV": 5.46, "filled_surface_states_above_valence_top_eV": 0.41, "tensile_surface_stress_averaged_over_directions_N_per_m": 1.3, "outer_atoms_move_out_from_slab_middle_A": {"O": -0.13}}, "structure": {"cell": {"a": 4.81, "c": 15.937}, "sites": [["Ca", "3a", 0, 0, 0], ["Mg", "3b", 0, 0, 0.5], ["C", "6c", 0, 0, 0.2427], ["O", "18f", 0.0342, 0.2826, 0.2437]], "relaxed_in": "r²SCAN", "starting_structure": "a measured one from the Crystallography Open Database", "slab": {"atoms": 60, "thickness_A": 17.3, "surface_cell": {"a": 4.81, "b": 7.69, "gamma": 90.0}}}, "ground_state": {"method": "r²SCAN", "program": "dft", "energy_above_hull_meV_per_atom": 0, "magnetic_order": "none"}, "run_times": {"this_property": ["The learned potential PET-OMat, first guess at the structure, which DFT may not use (10 atoms): 10 s on 4 vCPUs (AMD EPYC).", "The learned potential PET-OMat, screening and relaxations of candidate slabs, 3 runs (at most 128 atoms): from 2.4 min (1 face) to 13 min (13 faces) on 16 vCPUs (AMD EPYC), summing to 18 min.", "r²SCAN relaxation in a fixed cell, 8 runs (cell with vacuum): from 14 s (30 atoms, 12 k-points, 7 steps) to 43 s (80 atoms, 8 k-points, 6 steps) on 16 vCPUs (AMD EPYC), summing to 3.9 min.", "r²SCAN single point, 11 runs: from 8 s (20 atoms, 75 k-points) to 32 s (80 atoms, 15 k-points, cell with vacuum) on 16 vCPUs, summing to 3.5 min.", "r²SCAN single point, 4 runs: from 9 s (10 atoms, 135 k-points) to 26 s (40 atoms, 6 k-points, cell with vacuum) on 4 vCPUs (AMD EPYC), summing to 62 s.", "r²SCAN single point with band energies, 4 runs (cell with vacuum): from 37 s (50 atoms, 20 k-points, bands at 38 k-points) to 84 s (80 atoms, 15 k-points, bands at 29 k-points) on 16 vCPUs (AMD EPYC), summing to 4.2 min.", "r²SCAN single point with band energies, 2 runs (10 atoms, bands at 1 k-point): 5 s (81 k-points) and 6 s (4×4×4 k-mesh) on 4 vCPUs (AMD EPYC).", "HSE06 single point with band energies (10 atoms, 4×4×4 k-mesh, bands at 3 k-points): 11 s on 16 vCPUs (AMD EPYC).", "HSE06 single point, 4 runs (cell with vacuum): from 3.9 min (40 atoms, 6 k-points) to 12 min (60 atoms, 6 k-points) on 16 vCPUs (AMD EPYC), summing to 32 min.", "Together these used 17 vCPU-hours.", "These runs were for 4 cuts of its faces together."]}}